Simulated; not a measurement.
{"formula": "C15H12Br2N2", "space_group": "P-1", "property": "band gap", "method": {"name": "HSE06, without phonons or spin–orbit coupling, but for the values that name the coupling", "program": "dft", "known_error": ""}, "notes": ["HSE06's band edges were sought on its k-mesh, at points where the ground state's bands lie at or near their edges, and where its own levels pointed to a narrower gap. So a place that symmetry doesn't fix is usually taken from those bands, and is only rough.", "Coordinates of k are in the reciprocal axes of the conventional cell."], "structure": {"cell": {"a": 6.27, "b": 10.218, "c": 10.762, "alpha": 83.15, "beta": 77, "gamma": 81.69}, "sites": [["C", "2i", 0.0161, 0.2392, 0.365], ["C", "2i", 0.0714, 0.466, 0.3233], ["C", "2i", 0.1668, 0.2332, 0.4576], ["C", "2i", 0.185, 0.1226, 0.5454], ["C", "2i", 0.2329, 0.2257, 0.0811], ["C", "2i", 0.2435, 0.3162, 0.1664], ["C", "2i", 0.2995, 0.334, 0.4514], ["C", "2i", 0.3386, 0.1101, 0.6216], ["C", "2i", 0.3763, 0.6674, 0.9376], ["C", "2i", 0.3908, 0.7588, 0.0197], ["C", "2i", 0.415, 0.1871, 0.9878], ["C", "2i", 0.4405, 0.3699, 0.1576], ["C", "2i", 0.4529, 0.3195, 0.5297], ["C", "2i", 0.4596, 0.4599, 0.2555], ["C", "2i", 0.4752, 0.2075, 0.6144], ["H", "2i", 0.045, 0.146, 0.3203], ["H", "2i", 0.0681, 0.5213, 0.5958], ["H", "2i", 0.0667, 0.5535, 0.2548], ["H", "2i", 0.0831, 0.0441, 0.5515], ["H", "2i", 0.0804, 0.1837, 0.0896], ["H", "2i", 0.1571, 0.749, 0.5852], ["H", "2i", 0.222, 0.6286, 0.943], ["H", "2i", 0.3829, 0.5685, 0.7151], ["H", "2i", 0.4065, 0.1151, 0.9235], ["H", "2i", 0.4041, 0.803, 0.326], ["H", "2i", 0.4439, 0.6028, 0.4742], ["H", "2i", 0.4573, 0.5633, 0.2143], ["N", "2i", 0.0535, 0.3484, 0.2635], ["N", "2i", 0.2773, 0.4526, 0.3684], ["Br", "2i", 0.1349, 0.8194, 0.1417], ["Br", "2i", 0.3663, 0.9548, 0.736]], "relaxed_in": "r²SCAN+rVV10", "starting_structure": "a measured one from the Crystallography Open Database"}, "values": {"band_gap_eV": 4.0, "gap_type": "indirect", "valence_top_at": "zone-boundary point k = (0.5, 0.5, 0)", "conduction_bottom_at": "near k = (0.15, −0.06, 0.08)", "least_direct_gap_eV": 4.09, "least_direct_gap_at": "near k = (−0.3, 0.18, 0.01)", "band_gap_with_spin_orbit_eV": 4.0}, "ground_state": {"method": "r²SCAN+rVV10", "program": "dft", "energy_above_hull_meV_per_atom": 298, "band_gap_eV": 3.09, "magnetic_order": "none"}, "notes_on_the_results": {"notes": ["Spin–orbit coupling doesn't change the gap in r²SCAN on this structure, and so is taken not to change HSE06's."]}, "run_times": {"this_property": ["HSE06 single point with band energies (62 atoms, 12 k-points, bands at 8 k-points): 25 s on 32 vCPUs (AMD EPYC).", "r²SCAN single point, 2 runs (62 atoms): 9 s (18 k-points) and 17 s (72 k-points) on 16 vCPUs (AMD EPYC).", "r²SCAN single point with band energies, 3 runs (62 atoms, 18 k-points): from 18 s (bands at 45 k-points) to 26 s (bands at 80 k-points) on 16 vCPUs (AMD EPYC), summing to 63 s.", "r²SCAN+SOC single point with band energies (62 atoms, 18 k-points, with a search for the band edges over many further k-points): 33 s on 16 vCPUs (AMD EPYC).", "Together these used 46 vCPU-minutes.", "Of these, the runs added for a study of the band edges with spin–orbit coupling (methods run: r²SCAN, r²SCAN+SOC) used 33 vCPU-minutes.", "A calculation may also rest on runs that weren't added for it."]}}